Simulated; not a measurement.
{"formula": "CaPdIn4", "space_group": "Cmcm", "property": "surface energy and work function", "of": {"face": "(1 1 2)", "termination": "In, with Pd at 0.16 Å beneath it as cut"}, "method": {"name": "r²SCAN on a slab", "program": "dft", "known_error": "In our r²SCAN tests, work functions were 0.2 eV too low on average and up to 0.7 (37 faces of 16 crystals), and five elements' mean surface energies within 21% of measurement; compounds' are untested."}, "notes": ["The surface stress is rough: in our test on one face of a metal, it went from 0.8 to 1.9 N/m with the mesh and the thickness.", "The cut breaks 14.1 Ca–In (3.32 to 3.92 Å), 12.1 In–In (3.03 to 3.35 Å), 6.0 Pd–In (2.72 to 2.80 Å) and 2.0 Ca–Pd (3.32 Å) bonds per nm², for the two new faces together.", "The slab is bare and stoichiometric. A learned potential (PET-OMat) chose its cut and starting positions, from which r²SCAN relaxed it. A reconstruction may have been missed, and no other thickness was tried."], "values": {"surface_energy_J_per_m2": 0.72, "work_function_eV": 3.94, "tensile_surface_stress_averaged_over_directions_N_per_m": 0.9, "outer_atoms_move_out_from_slab_middle_A": {"In": 0.03}}, "structure": {"cell": {"a": 4.491, "b": 16.724, "c": 7.55}, "sites": [["Ca", "4c", 0, 0.3724, 0.25], ["Pd", "4c", 0, 0.7263, 0.25], ["In", "4a", 0, 0, 0], ["In", "4c", 0, 0.5655, 0.25], ["In", "8f", 0, 0.183, 0.0495]], "relaxed_in": "r²SCAN", "starting_structure": "a calculated one from the Materials Project", "slab": {"atoms": 48, "thickness_A": 11.4, "surface_cell": {"a": 8.66, "b": 11.73, "gamma": 101.5}}}, "ground_state": {"method": "r²SCAN", "program": "dft", "energy_above_hull_meV_per_atom": 11, "magnetic_order": "none"}, "run_times": {"this_property": ["The learned potential PET-OMat, first guess at the structure, which DFT may not use (12 atoms): 12 s on 4 vCPUs (AMD EPYC).", "The learned potential PET-OMat, screening and relaxations of candidate slabs, 3 runs (at most 112 atoms): from 36 s (1 face) to 4.7 min (14 faces) on 16 vCPUs, summing to 6.1 min.", "r²SCAN relaxation in a fixed cell, 4 runs (cell with vacuum, 5 steps): from 44 s (24 atoms, 45 k-points) to 2.1 min (48 atoms, 20 k-points) on 16 vCPUs (AMD EPYC), summing to 4.9 min.", "r²SCAN single point, 8 runs: from 30 s (12 atoms, 832 k-points) to 1.8 min (48 atoms, 35 k-points, cell with vacuum) on 16 vCPUs (AMD EPYC), summing to 9.4 min.", "Together these used 5.4 vCPU-hours.", "These runs were for 4 cuts of its faces together."]}}